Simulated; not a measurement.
{"formula": "Mg2V3O8", "space_group": "C2/m", "property": "phonon spectrum", "method": {"name": "harmonic phonons by finite displacements in r²SCAN+U", "program": "The DFT code for the forces and phonopy 4.13 for the interpolation, with our own scripts for the force constants and sums", "known_error": "In our tests of r²SCAN on magnetic insulators, mostly with a U, the highest optical frequency at Γ, without any longitudinal shift, was typically 1% from the measured one and at worst 35% (17 crystals), and the entropy, which lacks the spins' part, up to 22% too low (4)."}, "notes": ["The force constants are from frozen waves at 12 distinct wavevectors, on a superlattice that is at least 11 Å across.", "Its magnetic state has less symmetry than its space group, as has any distortion that comes with it, which can split modes, and where it makes two kinds of one named point, the softer is listed.", "The LO–TO splitting is from Born charges and ε∞ found by perturbation theory with PBEsol+U, on the crystal as relaxed in PBEsol+U, with a U of 2.4 eV on V, so the longitudinal modes and the highest frequency are less sure than the rest.", "The optical frequencies at Γ are without the shift of the longitudinal modes.", "The sums over the modes are given whether or not the crystal survives to each temperature, and leave out anharmonicity, thermal expansion and the spins' part.", "An instability between the calculated wavevectors could be missed, as could a weak one to a uniform strain.", "The Debye temperature is that of a Debye spectrum with the same mean frequency, and can lie far from the usual one, which rests on the sound waves.", "The dispersion's lines are in the reciprocal axes of the conventional cell, and run from Γ up to the wave that doubles the primitive cell. A point with * is interpolated, which is least sure for the lowest branches, and can make a real mode imaginary. At ζ = 0 the longitudinal modes have their shift for that direction. The moments make some equivalent directions unlike. Each line is only one of those, and its indices don't say which.", "Wavevectors q are in the reciprocal axes of the conventional cell.", "The remaining notes are on the crystal's structure and ground state.", "r²SCAN+U can choose the wrong magnetic order, or give one to a crystal that really has none.", "A U can give moments to a compound with one d electron that really has none, as it does the metal SrVO₃, and VO₂, whose ions really pair."], "caution": "The crystal's structure or ground state is in some doubt; see the notes after the results.", "values": {"has_imaginary_modes": false, "highest_frequency_cm-1": 790, "optical_frequencies_at_gamma_cm-1": [165, 170, 227, 227, 229, 231, 245, 265, 272, 273, 285, 299, 327, 332, 340, 342, 360, 364, 392, 401, 446, 452, 453, 466, 492, 498, 525, 561, 570, 630, 635, 637, 642, 702, 708, 723], "highest_longitudinal_frequency_at_gamma_cm-1": 790, "frequencies_at_zone_boundary_cm-1": {"q = (1, 0, 0)": [63, 64, 162, 193, 196, 206, 207, 229, 230, 240, 244, 249, 280, 286, 291, 332, 336, 341, 354, 384, 387, 392, 409, 443, 448, 454, 464, 489, 494, 526, 549, 592, 600, 646, 650, 685, 704, 735, 787], "q = (1/2, 1/2, 1/2)": [104, 132, 150, 168, 174, 192, 204, 230, 231, 244, 245, 272, 287, 305, 312, 333, 343, 346, 354, 367, 376, 382, 396, 412, 420, 464, 494, 496, 501, 525, 539, 594, 640, 656, 675, 696, 701, 735, 739], "q = (1/2, 1/2, 0)": [113, 124, 144, 166, 179, 180, 205, 209, 244, 249, 251, 262, 270, 293, 299, 322, 328, 351, 365, 368, 377, 387, 426, 428, 450, 478, 487, 497, 525, 531, 568, 611, 630, 651, 656, 670, 704, 722, 730], "q = (0, 0, 1/2)": [114, 130, 142, 158, 182, 199, 205, 209, 237, 244, 257, 271, 279, 287, 300, 316, 333, 358, 358, 372, 381, 387, 403, 435, 437, 456, 475, 508, 537, 541, 549, 552, 615, 668, 670, 698, 701, 750, 762], "q = (1, 0, 1/2)": [124, 132, 150, 175, 181, 200, 205, 217, 228, 234, 239, 254, 273, 291, 309, 321, 349, 354, 356, 366, 370, 391, 398, 410, 457, 477, 487, 494, 513, 522, 566, 581, 610, 646, 657, 684, 724, 750, 761]}, "dispersion_cm-1": {"(ζ, 0, 0)": {"ζ = 0": [0, 0, 0, 170, 172, 227, 227, 229, 245, 245, 272, 273, 275, 285, 326, 327, 332, 340, 359, 360, 391, 401, 426, 446, 452, 454, 466, 492, 503, 525, 561, 616, 630, 635, 639, 642, 702, 723, 769], "ζ = 1/2*": [31, 42, 132, 166, 187, 215, 219, 225, 230, 245, 250, 262, 280, 285, 309, 329, 336, 351, 365, 367, 388, 390, 424, 441, 451, 452, 467, 492, 497, 523, 553, 606, 614, 632, 646, 672, 704, 727, 779], "ζ = 1": [63, 64, 162, 193, 196, 206, 207, 229, 230, 240, 244, 249, 280, 286, 291, 332, 336, 341, 354, 384, 387, 392, 409, 443, 448, 454, 464, 489, 494, 526, 549, 592, 600, 646, 650, 685, 704, 735, 787]}, "(0, ζ, 0)": {"ζ = 0": [0, 0, 0, 165, 170, 227, 227, 229, 231, 245, 265, 272, 273, 285, 299, 332, 336, 342, 360, 364, 391, 401, 410, 446, 453, 466, 492, 498, 518, 561, 570, 625, 630, 637, 642, 663, 702, 708, 723], "ζ = 1/2*": [93, 112, 157, 167, 172, 185, 207, 214, 231, 244, 259, 264, 276, 295, 306, 315, 333, 348, 355, 369, 380, 390, 425, 432, 450, 477, 484, 497, 528, 544, 551, 622, 628, 645, 658, 671, 700, 719, 733], "ζ = 1": [63, 64, 162, 193, 196, 206, 207, 229, 230, 240, 244, 249, 280, 286, 291, 332, 336, 341, 354, 384, 387, 392, 409, 443, 448, 454, 464, 489, 494, 526, 549, 592, 600, 646, 650, 685, 704, 735, 787]}, "(0, 0, ζ)": {"ζ = 0": [0, 0, 0, 170, 179, 227, 227, 229, 245, 263, 272, 273, 277, 285, 327, 332, 333, 340, 360, 362, 391, 401, 425, 446, 452, 466, 470, 492, 498, 525, 561, 627, 630, 635, 642, 702, 708, 723, 790], "ζ = 1/4*": [64, 86, 143, 165, 172, 191, 219, 221, 233, 247, 262, 277, 285, 289, 306, 328, 329, 347, 362, 372, 385, 395, 423, 440, 449, 453, 475, 496, 513, 537, 562, 580, 619, 653, 662, 699, 713, 727, 782], "ζ = 1/2": [114, 130, 142, 158, 182, 199, 205, 209, 237, 244, 257, 271, 279, 287, 300, 316, 333, 358, 358, 372, 381, 387, 403, 435, 437, 456, 475, 508, 537, 541, 549, 552, 615, 668, 670, 698, 701, 750, 762]}}, "density_of_states": {"bin_width_cm-1": 40, "percent_of_modes": [0, 1, 3, 4, 7, 9, 9, 7, 9, 9, 5, 5, 7, 5, 3, 3, 6, 4, 4, 1]}, "mean_frequency_cm-1": 396, "mean_frequency_by_element_cm-1": {"Mg": 273, "V": 309, "O": 459}, "debye_temperature_of_the_mean_frequency_K": 759, "widest_gap_cm-1": 0, "zero_point_energy_meV_per_atom": 73.6, "vibrational_free_energy_meV_per_atom": {"50 K": 74, "100 K": 73, "200 K": 67, "298 K": 54, "600 K": -21, "1000 K": -174}, "vibrational_entropy_J_per_K_mol_atoms": {"50 K": 0.5, "100 K": 2.7, "200 K": 9.4, "298 K": 15.8, "600 K": 30.5, "1000 K": 42.5}, "isochoric_heat_capacity_J_per_K_mol_atoms": {"50 K": 1.4, "100 K": 5.8, "200 K": 13.8, "298 K": 18.3, "600 K": 22.9, "1000 K": 24.2}, "isochoric_specific_heat_at_298_K_J_per_g_K": 0.721, "mean_on_site_force_constant_N_per_m": {"Mg": 118, "V": 384, "O": 226}, "rms_displacement_along_one_axis_at_298_K_Å": {"Mg": 0.083, "V": 0.07, "O": 0.078}, "rms_displacement_along_one_axis_at_0_K_Å": {"Mg": 0.053, "V": 0.039, "O": 0.054}, "rms_displacement_by_axis_at_298_K_Å": {"Mg": {"a": 0.077, "b": 0.085, "c": 0.084}, "V": {"a": 0.071, "b": 0.071, "c": 0.064}, "O": {"a": 0.077, "b": 0.078, "c": 0.076}}}, "structure": {"cell": {"a": 10.41, "b": 5.891, "c": 4.78, "beta": 111.38}, "sites": [["Mg", "4i", 0.2724, 0, 0.8414], ["V", "2a", 0, 0, 0], ["V", "4h", 0, 0.2765, 0.5], ["O", "4i", 0.1053, 0, 0.4023], ["O", "4i", 0.3922, 0, 0.5847], ["O", "8j", 0.116, 0.2263, 0.8941]], "relaxed_in": "r²SCAN+U (U = 1 eV on V)", "starting_structure": "a calculated one from the Alexandria database"}, "ground_state": {"method": "r²SCAN+U", "program": "dft", "energy_above_hull_meV_per_atom": 51, "magnetic_order": "antiferromagnetic"}, "notes_on_the_results": {"notes": ["The zone's boundary is listed only where a wave doubles the cell. The softest mode there has 51% of its kinetic energy on V and 44% on O, and moves the atoms mostly along c.", "The spectrum has no gap wider than 6 cm⁻¹.", "The forces are those of its calculated antiferromagnetic order at 0 K.", "The remaining notes are on the crystal's structure and ground state.", "Another structure of this formula, one from the Materials Project in space group P31c, lies 8 meV per atom below the crystal."]}, "run_times": {"this_property": ["r²SCAN+U single point, 270 runs (spin-polarised): from 30 s (26 atoms, 192 k-points) to 7.0 min (104 atoms, 48 k-points) on 16 vCPUs, summing to 10 h.", "PBEsol+U single point, 2 runs (26 atoms, 32 k-points, spin-polarised): 19 to 21 s each on 4 vCPUs (AMD EPYC).", "PBEsol+U single point, 2 runs (26 atoms, spin-polarised): 29 s (160 k-points) and 34 s (192 k-points) on 16 vCPUs (AMD EPYC).", "PBEsol+U search for the lowest filling of the orbitals (26 atoms, 12 k-points, spin-polarised, light settings): 58 s on 4 vCPUs (AMD EPYC).", "PBEsol+U relaxation (26 atoms, 80 k-points, spin-polarised, 7 steps): 27 s on 16 vCPUs (AMD EPYC).", "PBEsol+U single point with band energies, 3 runs (26 atoms, 160 k-points, spin-polarised): from 23 s (bands at 45 k-points) to 68 s (bands at 281 k-points) on 16 vCPUs (AMD EPYC), summing to 2.0 min.", "PBEsol+U DFPT permittivity and Born charges with their ground state (26 atoms, 96 k-points, 384-point k-mesh for the field's response in a reduced basis, spin-polarised): 8.7 min on 32 vCPUs (AMD EPYC).", "phonopy, phonon spectrum and thermal properties from given force constants (13 atoms): 27 s on 4 vCPUs (Intel Xeon).", "phonopy, phonon density of states from given force constants (13 atoms): 10 s on 4 vCPUs (Intel Xeon).", "phonopy, phonon dispersion from given force constants (13 atoms): 1 s on 4 vCPUs (Intel Xeon).", "Together these used 165 vCPU-hours."]}}